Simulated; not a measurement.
{"property": "hyperfine couplings of a paramagnetic defect, as ESR and ENDOR would see them", "host": "Hf₀.₅Zr₀.₅O₂ in hafnia's polar orthorhombic form, with Hf and Zr in alternate (001) planes", "formula": "HfZrO4", "defect": "F on a site of O next to Ga on a site of Hf", "symbol": "F_O–Ga_Hf", "charge": -1, "spin_S": "1/2", "lies_on": "site 2 of O's 4 kinds (2 Hf and 1 Zr at a mean 2.11 Å in the crystal)", "method": "Every coupling is calculated by DFT, and not measured, in the plane-wave PAW program VASP 6.6.1 (a patched build), with the tensors as in Szász, Hornos, Marsman and Gali (Phys. Rev. B 88, 075202). Each is under its method's name: the screened hybrid HSE06; DD-PBE0, an unscreened hybrid with a share of 1/ε∞ = 0.205 of exact exchange (with ε∞ from r²SCAN in our DFT code); the meta-GGA r²SCAN; or the GGA PBEsol. With less exact exchange a trapped carrier tends to spread further. The cell has 144 sites, on r²SCAN's lattice from our DFT code, with the Γ point alone, a cutoff of 405 eV and the PAW files F, Ga_d_GW, Hf_sv, O and Zr_sv_GW. The starting structure and the spin came from an earlier search over sites, shapes and spins, in r²SCAN and HSE06 in our DFT code. HSE06 relaxed it at that spin, aiming at forces under 0.05 eV/Å. Each method was then made self-consistent at that one structure and spin, from HSE06's orbitals. The contact term includes VASP's perturbative term for the core's polarisation at F and O, which VASP finds with a GGA's potential in every method. It leaves out the frozen core's polarisation at Ga, Hf and Zr. No quadrupole coupling is given for Hf, as the field gradient there depends too much on the PAW file or on spin–orbit coupling. The calculation is scalar-relativistic, with no spin–orbit coupling, and so has no g shift and no orbital term. It has no vibrations either. Nuclear spins, moments and abundances are from EasySpin's table, after Stone (IAEA INDC(NDS)-0658 and 0650).", "lab_check": "For nuclei other than transition-metal guests' own, the method passed its check against 73 measured couplings of 45 centres: HSE06's median error in a coupling's size was 7%, with 65 within 30%. DD-PBE0's was 7%, r²SCAN's 10% and PBEsol's 19%. HSE06's median error in 16 measured quadrupole couplings' sizes was 8%, and 58 of 71 centres had the point group of their source's model. Signs weren't checked, and many of the measured values were read from abstracts or from others' tables. Another 8 measured centres have no finished calculation.", "known_error": "In tests in HSE06 on a few centres, the largest coupling of the atom with the most spin changed by up to 7% in a cell twice as large (5 centres, in SiC, AlN, Si₃N₄ and HfO₂), by up to 3% with a higher cutoff and finer grids (9 centres), and by under 1% when relaxed further (10). In the first two of those tests, weaker couplings changed by up to 11% and 6%. All of those were at the Γ point. For five more centres in smaller cells of InGaZnO₄, In₂O₃ and ZnO, three of them at a mean-value point, the higher cutoff and finer grids changed none by over 4%. In narrower gaps the spin reaches further, and the errors are larger: for Se⁺ in Si, in PBEsol, 512 sites on a mesh changed the nearest Si's coupling by about 20%, and a weaker one by over a factor of two. Each PAW file was tested on a few small radicals or free ions, against all-electron X2C in PySCF in the same functional, with the coupling's operator by our own code. Each isotope below has VASP's error in a for the worst test with s-like spin, and for the worst with pure p or d spin, whose a comes from polarisation alone, where there was such a test. Those errors are percentages of the all-electron HSE06 value, and a positive one lies on the side away from zero. With p or d spin, much of r²SCAN's and PBEsol's difference from HSE06 in a is this error in the core's treatment, so b and the atoms' spins compare the functionals more fairly. The field gradients weren't tested in that way. Quadrupole couplings of B, Zn, Ga, Ge and In may be somewhat off. Searching 61 defects again, with three times the random moves, found a lower state at 7 of their 183 stable charges (4%).", "definitions": "Couplings are for H = S·A·I, with the state's whole spin S, and include the sign of the isotope's magnetic moment. The isotropic part a is the contact term. The axial part b is half of the dipolar principal value of largest size, so an axial tensor has a + 2b along its axis and a − b across it. At g = 2, 28.0 MHz splits a line by 1 mT. Vzz is the electric field gradient's principal value of largest size, and η is |Vxx − Vyy|/|Vzz|. In the methods other than HSE06, b and Vzz are from the principal values whose axes lie nearest to HSE06's. An atom's spin is the net spin, in electrons, of all the space that is nearer to it than to any other atom, so a vacancy's is shared among its neighbours. The parts by angular momentum are those within its PAW sphere, which misses much of a diffuse orbital and can take in some of a neighbour's. Places are in Å from the defect's middle. They and the axes are in the Cartesian frame of the primitive cell below. A small v is a vacancy.", "notes": ["In the search this charge was never the lowest, at any Fermi level in the gap, so it would be seen only out of equilibrium, as after light or irradiation.", "A small a of Zr is rough, and wasn't used in finding the point group. The couplings were calculated with VASP's fine grid doubled. "], "structure_in_HSE06": {"in_words": "One F lies on a 3-fold site of O, with 1 Hf at 2.07 Å, 1 Zr at 2.20 Å, 1 Ga at 2.54 Å and 1 O at 2.59 Å. One Ga lies 0.38 Å from a 7-fold site of Hf, with 5 O at 1.97 to 2.54 Å and 1 F at 2.54 Å. Those two atoms are 2.54 Å apart.", "atoms_as_element_x_y_z_spin": ["F 1.05 -0.47 -0.53 0.04", "Ga -1.05 0.47 0.53 0.51", "O -1.73 -1.12 -0.40 0.08", "O -2.29 1.62 1.58 0.06", "O -0.29 -0.39 2.18 0.04", "Hf 1.88 -2.17 0.33 0.00", "Zr 1.49 0.73 -2.32 0.00", "O 0.47 2.08 1.63 0.04", "O -2.54 1.77 -1.06 0.03", "O 3.57 -1.09 -0.40 0.00", "O 0.25 -3.03 -0.95 0.00", "O 0.43 2.14 -1.10 0.05", "O -0.27 -0.35 -2.97 0.00", "O 2.91 1.56 -0.98 0.00", "O 2.36 -1.04 -2.98 0.00", "O -2.94 -1.06 2.12 0.00", "O 2.33 -1.05 2.05 0.00"]}, "spin_on_all_atoms_by_element": {"HSE06": {"F": 0.04, "Ga": 0.51, "Hf": 0.03, "O": 0.36, "Zr": 0.07}, "DD-PBE0": {"F": 0.04, "Ga": 0.5, "Hf": 0.03, "O": 0.36, "Zr": 0.07}, "r²SCAN": {"F": 0.04, "Ga": 0.49, "Hf": 0.03, "O": 0.35, "Zr": 0.09}, "PBEsol": {"F": 0.04, "Ga": 0.44, "Hf": 0.04, "O": 0.38, "Zr": 0.11}}, "isotopes": {"⁶⁹Ga": {"I": "3/2", "γ/2π_MHz/T": 10.248, "Q_barn": 0.171, "natural_abundance_percent": 60.108, "tests_on_radicals": {"with s-like spin": {"all_electron_a_in_HSE06_MHz": 1783, "VASP's_error_percent": {"HSE06": -1, "r²SCAN": -3, "PBEsol": 0}}, "with pure p spin": {"all_electron_a_in_HSE06_MHz": -310, "VASP's_error_percent": {"HSE06": 22, "r²SCAN": 31, "PBEsol": 5}}, "VASP's_error_in_b_in_HSE06_percent": -2}}, "¹⁹F": {"I": "1/2", "γ/2π_MHz/T": 40.078, "natural_abundance_percent": 100.0, "tests_on_radicals": {"with s-like spin": {"all_electron_a_in_HSE06_MHz": 999, "VASP's_error_percent": {"HSE06": -1, "r²SCAN": 7, "PBEsol": 0}}, "with pure p spin": {"all_electron_a_in_HSE06_MHz": 153, "VASP's_error_percent": {"HSE06": 32, "r²SCAN": 205, "PBEsol": 59}}, "VASP's_error_in_b_in_HSE06_percent": 1}}, "¹⁷O": {"I": "5/2", "γ/2π_MHz/T": -5.774, "Q_barn": -0.0256, "natural_abundance_percent": 0.038, "tests_on_radicals": {"with s-like spin": {"all_electron_a_in_HSE06_MHz": -275, "VASP's_error_percent": {"HSE06": 3, "r²SCAN": 15, "PBEsol": 6}}, "with pure p spin": {"all_electron_a_in_HSE06_MHz": -58.8, "VASP's_error_percent": {"HSE06": 5, "r²SCAN": 69, "PBEsol": 19}}, "VASP's_error_in_b_in_HSE06_percent": 2}}, "¹⁷⁷Hf": {"I": "7/2", "γ/2π_MHz/T": 1.728, "Q_barn": 3.37, "natural_abundance_percent": 18.6, "tests_on_radicals": {"with pure d spin": "none", "with s-like spin": {"all_electron_a_in_HSE06_MHz": 511, "VASP's_error_percent": {"HSE06": 10, "r²SCAN": 10, "PBEsol": 12}}, "VASP's_error_in_b_in_HSE06_percent": -7}}, "⁹¹Zr": {"I": "5/2", "γ/2π_MHz/T": -3.975, "Q_barn": -0.176, "natural_abundance_percent": 11.22, "tests_on_radicals": {"with pure d spin": {"all_electron_a_in_HSE06_MHz": 241, "VASP's_error_percent": {"HSE06": 16, "r²SCAN": 58}}, "with s-like spin": {"all_electron_a_in_HSE06_MHz": -255, "VASP's_error_percent": {"HSE06": -12, "r²SCAN": -9, "PBEsol": -10}}, "VASP's_error_in_b_in_HSE06_percent": 0}}}, "about_the_shells": "No symmetry was imposed on the runs. The approximate point group has those of the crystal's operations that keep the nearby atoms within 0.07 Å (0.2 Å in a flexible network, if its bonds match), and the main spins and their couplings within 15%, in HSE06 or on a mesh if one was run. Spins and tensors are averaged over it, since the supercell and its k-point often have less symmetry than the defect. Where they split like nuclei by more than that, the group found is too low. A shell is the nuclei of one element that lie about as far from the defect's middle and whose principal values match within about 5% of the largest, by symmetry or by chance. Its values are their mean, and its place, neighbours and axis are those of one of them. Only the defect's own atoms, those with the most spin and the most strongly coupled are given, and none that lies nearly as close to the defect's image in the next cell. The values are for one frozen structure, whose spin can be gathered on fewer atoms than ESR finds. A real centre that hops or tunnels between like distortions shows their average, and one on another of the host's sites may differ.", "approximate_point_group": "C1", "shells": [{"nucleus": "⁶⁹Ga", "count": 1, "role": "the defect's own and the one with the most spin in HSE06", "place_Å": "-1.05 0.47 0.53", "neighbours": "3 O at 1.97 to 2.00 Å", "spin_on_each_atom": {"HSE06": 0.505, "DD-PBE0": 0.496, "r²SCAN": 0.494, "PBEsol": 0.439}, "spin_in_its_sphere_in_HSE06": {"s": 0.369, "p": 0.08, "d": 0.002}, "isotropic_a_MHz": {"HSE06": 7521, "DD-PBE0": 7447, "r²SCAN": 7324, "PBEsol": 6673}, "axial_b_MHz": {"HSE06": 45.3, "DD-PBE0": 43.8, "r²SCAN": 46.1, "PBEsol": 35.4}, "principal_values_in_HSE06_MHz": [7612, 7477, 7475], "axis_of_b_in_HSE06": "-0.56 -0.52 0.65", "quadrupole_coupling_eQVzz/h_MHz": {"HSE06": 17.9, "DD-PBE0": 17.9, "r²SCAN": 17.9, "PBEsol": 18.9}, "η_in_HSE06": 0.86}, {"nucleus": "¹⁹F", "count": 1, "role": "the defect's own", "place_Å": "1.05 -0.47 -0.53", "from_the_nearest_atom_with_the_most_spin_Å": 2.54, "neighbours": "1 Hf at 2.07 Å and 1 Zr at 2.20 Å", "spin_on_each_atom": {"HSE06": 0.039, "DD-PBE0": 0.038, "r²SCAN": 0.037, "PBEsol": 0.035}, "spin_in_its_sphere_in_HSE06": {"s": 0.003, "p": 0.011}, "isotropic_a_MHz": {"HSE06": 301, "DD-PBE0": 295, "r²SCAN": 294, "PBEsol": 250}, "core's_part_of_a_in_HSE06_MHz": -13.5, "axial_b_MHz": {"HSE06": 29.0, "DD-PBE0": 28.9, "r²SCAN": 30.3, "PBEsol": 26.2}, "principal_values_in_HSE06_MHz": [359, 272, 271], "axis_of_b_in_HSE06": "0.81 -0.48 -0.33"}, {"nucleus": "¹⁷O", "count": 1, "place_Å": "-1.73 -1.12 -0.40", "from_the_nearest_atom_with_the_most_spin_Å": 1.97, "neighbours": "1 Ga at 1.97 Å, 1 Hf at 2.09 Å and 1 Zr at 2.10 Å", "spin_on_each_atom": {"HSE06": 0.083, "DD-PBE0": 0.084, "r²SCAN": 0.081, "PBEsol": 0.083}, "spin_in_its_sphere_in_HSE06": {"s": 0.013, "p": 0.058}, "isotropic_a_MHz": {"HSE06": -114, "DD-PBE0": -112, "r²SCAN": -108, "PBEsol": -101}, "core's_part_of_a_in_HSE06_MHz": 8.21, "axial_b_MHz": {"HSE06": -11.9, "DD-PBE0": -12.0, "r²SCAN": -11.7, "PBEsol": -11.4}, "principal_values_in_HSE06_MHz": [-137, -102, -102], "axis_of_b_in_HSE06": "0.40 0.87 0.27", "quadrupole_coupling_eQVzz/h_MHz": {"HSE06": -2.7, "DD-PBE0": -2.71, "r²SCAN": -2.67, "PBEsol": -2.78}, "η_in_HSE06": 0.85}, {"nucleus": "¹⁷O", "count": 1, "place_Å": "-2.29 1.62 1.58", "from_the_nearest_atom_with_the_most_spin_Å": 1.98, "neighbours": "1 Ga at 1.98 Å, 2 Zr at 2.15 to 2.21 Å and 1 Hf at 2.21 Å", "spin_on_each_atom": {"HSE06": 0.056, "DD-PBE0": 0.057, "r²SCAN": 0.054, "PBEsol": 0.058}, "spin_in_its_sphere_in_HSE06": {"s": 0.008, "p": 0.036}, "isotropic_a_MHz": {"HSE06": -77.9, "DD-PBE0": -77.9, "r²SCAN": -74.3, "PBEsol": -74.8}, "core's_part_of_a_in_HSE06_MHz": 4.91, "axial_b_MHz": {"HSE06": -7.47, "DD-PBE0": -7.58, "r²SCAN": -7.31, "PBEsol": -7.24}, "principal_values_in_HSE06_MHz": [-92.8, -70.5, -70.3], "axis_of_b_in_HSE06": "0.62 -0.50 -0.60", "quadrupole_coupling_eQVzz/h_MHz": {"HSE06": 1.33, "DD-PBE0": 1.34, "r²SCAN": 1.35, "PBEsol": 1.38}, "η_in_HSE06": 0.78}, {"nucleus": "¹⁷O", "count": 1, "place_Å": "-0.29 -0.39 2.18", "from_the_nearest_atom_with_the_most_spin_Å": 2.0, "neighbours": "1 Ga at 2.00 Å and 2 Zr at 2.01 to 2.12 Å", "spin_on_each_atom": {"HSE06": 0.045, "DD-PBE0": 0.045, "r²SCAN": 0.043, "PBEsol": 0.046}, "spin_in_its_sphere_in_HSE06": {"s": 0.006, "p": 0.028}, "isotropic_a_MHz": {"HSE06": -53.4, "DD-PBE0": -53.1, "r²SCAN": -49.6, "PBEsol": -47.6}, "core's_part_of_a_in_HSE06_MHz": 4.03, "axial_b_MHz": {"HSE06": -6.03, "DD-PBE0": -6.1, "r²SCAN": -5.79, "PBEsol": -5.75}, "principal_values_in_HSE06_MHz": [-65.5, -47.5, -47.2], "axis_of_b_in_HSE06": "0.15 -0.36 0.92", "quadrupole_coupling_eQVzz/h_MHz": {"HSE06": -2.38, "DD-PBE0": -2.4, "r²SCAN": -2.43, "PBEsol": -2.48}, "η_in_HSE06": 0.61}, {"nucleus": "¹⁷O", "count": 1, "place_Å": "0.43 2.14 -1.10", "from_the_nearest_atom_with_the_most_spin_Å": 2.77, "neighbours": "2 Zr at 2.07 to 2.14 Å and 1 Hf at 2.10 Å", "spin_on_each_atom": {"HSE06": 0.051, "DD-PBE0": 0.05, "r²SCAN": 0.049, "PBEsol": 0.045}, "spin_in_its_sphere_in_HSE06": {"s": 0.005, "p": 0.017}, "isotropic_a_MHz": {"HSE06": -42.3, "DD-PBE0": -41.2, "r²SCAN": -43.6, "PBEsol": -33.8}, "core's_part_of_a_in_HSE06_MHz": 2.21, "axial_b_MHz": {"HSE06": -3.75, "DD-PBE0": -3.72, "r²SCAN": -3.88, "PBEsol": -3.24}, "principal_values_in_HSE06_MHz": [-49.8, -38.6, -38.6], "axis_of_b_in_HSE06": "0.60 0.62 -0.50", "quadrupole_coupling_eQVzz/h_MHz": {"HSE06": 1.24, "DD-PBE0": 1.2, "r²SCAN": 1.17, "PBEsol": 1.02}, "η_in_HSE06": 0.85}, {"nucleus": "¹⁷⁷Hf", "count": 1, "place_Å": "-3.45 -2.07 0.31", "from_the_nearest_atom_with_the_most_spin_Å": 3.5, "neighbours": "7 O at 2.04 to 2.26 Å", "spin_on_each_atom": {"HSE06": 0.006, "DD-PBE0": 0.006, "r²SCAN": 0.006, "PBEsol": 0.007}, "spin_in_its_sphere_in_HSE06": {"d": 0.006}, "isotropic_a_MHz": {"HSE06": 5.95, "DD-PBE0": 6.14, "r²SCAN": 5.34, "PBEsol": 6.15}, "axial_b_MHz": {"HSE06": 0.57, "DD-PBE0": 0.59, "r²SCAN": 0.52, "PBEsol": 0.59}, "principal_values_in_HSE06_MHz": [7.09, 5.67, 5.09], "axis_of_b_in_HSE06": "0.75 0.37 -0.54"}, {"nucleus": "⁹¹Zr", "count": 1, "place_Å": "-1.17 -2.07 2.86", "from_the_nearest_atom_with_the_most_spin_Å": 3.45, "neighbours": "7 O at 2.01 to 2.30 Å", "spin_on_each_atom": {"HSE06": 0.01, "DD-PBE0": 0.01, "r²SCAN": 0.011, "PBEsol": 0.013}, "spin_in_its_sphere_in_HSE06": {"s": 0.001, "d": 0.007}, "isotropic_a_MHz": {"HSE06": -2.79, "DD-PBE0": -2.46, "r²SCAN": -2.38, "PBEsol": -3.15}, "axial_b_MHz": {"HSE06": -0.81, "DD-PBE0": -0.84, "r²SCAN": -0.8, "PBEsol": -1.0}, "principal_values_in_HSE06_MHz": [-4.4, -2.49, -1.48], "axis_of_b_in_HSE06": "0.66 0.62 0.42", "quadrupole_coupling_eQVzz/h_MHz": {"HSE06": 25.6, "DD-PBE0": 25.5, "r²SCAN": 25.2, "PBEsol": 25.5}, "η_in_HSE06": 0.92}], "agreement_between_methods": {"about": "Each is against HSE06. The overlap is 1 − Σ|s − s′|/Σ(|s| + |s′|) over all atoms, and is 1 where their spins are the same. The counts and the mean are over the shells above that have a principal value of 5 MHz or more in HSE06, and the mean is of the changes' sizes, in the principal value whose axis lies nearest to that of HSE06's largest. DD-PBE0 has nearly HSE06's share of exact exchange in this host, so their agreement is little test.", "DD-PBE0": {"overlap_of_the_atoms'_spins": 0.99, "shells_with_the_same_sign_of_a": "7 of 7", "same_strongest_shell": true, "mean_change_in_the_largest_principal_value_percent": 1}, "r²SCAN": {"overlap_of_the_atoms'_spins": 0.98, "shells_with_the_same_sign_of_a": "7 of 7", "same_strongest_shell": true, "mean_change_in_the_largest_principal_value_percent": 4}, "PBEsol": {"overlap_of_the_atoms'_spins": 0.92, "shells_with_the_same_sign_of_a": "7 of 7", "same_strongest_shell": true, "mean_change_in_the_largest_principal_value_percent": 11}}, "host_crystal": {"space_group": "Pc", "primitive_cell_Å": ["0.0000 5.0511 0.0000", "-0.0077 0.0000 5.0781", "5.2654 0.0000 -0.0080"], "supercell_matrix": [[-2, 1, -1], [1, -2, -1], [-1, -2, 1]], "nearest_image_Å": 12.5}, "run_times": ["a rough start in PBEsol or PBEsol+U, an HSE06 relaxation, and the couplings in HSE06 and then in the three other methods, in VASP (144 atoms): 13,036 s on 16 vCPUs (AMD EPYC)."]}